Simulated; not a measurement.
{"formula": "Ca3Si2O7", "space_group": "P2_1/c", "property": "orbital make-up of the electronic states", "method": {"name": "r²SCAN, with Löwdin's projections of the states", "program": "our DFT code", "known_error": "In our tests on 61 crystals, our DFT code and VASP agreed within 0.05 eV on a centre and 1 point on a share nine times in ten, but another choice of orbitals often changes a share by 10 to 60% of itself, and typically moves a centre by 0.1 eV, or by 0.3 for an early metal's d and 0.7 for a metal's p."}, "notes": ["Our DFT code projects the states on free atoms' orbitals, made orthogonal by Löwdin's method, and our own script averages over energy, so counts and shares are approximate.", "A shell's centre is the mean energy of the middle 80% of its filled states, over all its element's atoms, and its marks are the means around their 10% and 90% points. Its count includes its share of the bonds, so a formally empty shell has one too.", "What a shell has below the lowest energy that is counted, as in the 2s bands of N, O and F, is left out, so its count can be short.", "Energies are from the valence-band top, and states are counted down to −12 eV. A shell may have gaps between its marks, so its centre is a mean and needn't be a level. Weight in a distant band can pull a mark far out, and the centre too.", "The shares of the highest filled and the lowest empty state are means over any states that are degenerate with them. Those within 0.3 eV can differ, since a flatter band nearby can outweigh that state.", "The empty d shell of Ca is projected on for the shares, and not for the counts.", "The d shell of Ca is wide enough to take in part of the neighbours' states, so its weight in the filled states can be too high.", "The remaining notes are on the crystal's structure and ground state.", "The gap in r²SCAN is typically 20 to 30% too narrow, by our tests."], "caution": "Some of these results are doubtful; see the notes after them.", "values": {"filled_shells": {"Si 3p": {"electrons_per_atom": 0.9, "centre_eV": -3.58, "lower_mark_eV": -5.8, "upper_mark_eV": -1.8}, "O 2p": {"electrons_per_atom": 5.3, "centre_eV": -2.03, "lower_mark_eV": -4.6, "upper_mark_eV": -0.4}}, "shares_within_0.3_eV_of_the_valence_band_top_percent": {"O 2p": 95, "Ca 3d": 3, "the rest": 2}, "shares_within_0.3_eV_of_the_conduction_band_bottom_percent": {"Ca 3d": 14, "O 2p": 3, "Si 3p": 2, "the rest": 82}, "shares_of_the_highest_filled_state_percent": {"O 2p": 97, "Ca 3d": 2, "the rest": 1}, "shares_of_the_lowest_empty_state_percent": {"Ca 3d": 11, "Si 3p": 1, "O 2p": 1, "the rest": 86}}, "structure": {"cell": {"a": 7.859, "b": 8.89, "c": 10.56, "beta": 119.5}, "sites": [["Ca", "4e", 0.2094, 0.0751, 0.1684], ["Ca", "4e", 0.285, 0.0929, 0.8411], ["Ca", "4e", 0.2896, 0.5587, 0.0089], ["Si", "4e", 0.0161, 0.2156, 0.4102], ["Si", "4e", 0.4324, 0.734, 0.296], ["O", "4e", 0.0266, 0.1036, 0.9015], ["O", "4e", 0.0671, 0.163, 0.5729], ["O", "4e", 0.1568, 0.1415, 0.3569], ["O", "4e", 0.21, 0.6542, 0.2029], ["O", "4e", 0.4213, 0.6021, 0.857], ["O", "4e", 0.451, 0.1021, 0.089], ["O", "4e", 0.4924, 0.2391, 0.3217]], "relaxed_in": "r²SCAN", "starting_structure": "a measured one from the Crystallography Open Database"}, "ground_state": {"method": "r²SCAN", "program": "our DFT code", "energy_above_hull_meV_per_atom": 5, "magnetic_order": "none"}, "notes_on_the_results": {"notes": ["The rest of the states lies in shells that aren't named, such as most elements' outer s, or in no orbital, as between the atoms. At the conduction-band bottom it is so large that the named shells are a poor description. Most metals' empty p shells aren't projected on, so their neighbours' counts and shares take in part of that weight."]}, "run_times": {"this_property": ["Our DFT code, r²SCAN single point with density of states, 2 runs (48 atoms, 36 k-points, 336-point k-mesh for the density of states): 2.1 to 2.2 min each on 16 vCPUs (AMD EPYC).", "Of these, the runs added for the analysis of the shells used 33 vCPU-minutes.", "Of these, the runs added for the analysis of the band edges used 35 vCPU-minutes."]}}